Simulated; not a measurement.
{"formula": "BiSbTe3", "space_group": "P2/m", "property": "a dopant's or impurity's charge states, levels and formation energy", "of": {"defect": "Er on Sb's site"}, "series": ["Guests on Sb's site in BiSbTe3 (P2/m)", "Er on Sb's site in different crystals"], "results": {"r²SCAN+rVV10": {"method": {"name": "r²SCAN+rVV10 supercell at one k-point, searched from several starting structures in PBEsol, corrected for its size, and set against HSE06's band edges, with the energies of the states that are stable or nearly so from a larger supercell of 100 atoms at four k-points, with the 4f electrons of Er held in the core, as many as Er³⁺ has", "program": "VASP 6.6.1 for the supercells and the alignment of the band edges, and our DFT code for the host's permittivities, gap in HSE06 and competing phases, with our own scripts for the search, the relaxations and the size correction", "known_error": "As it's run here, against 16 measured levels of s and p elements on a site (12 in Si or Ge), this method was 0.09 eV off on average, or 7% of the gap (34% at worst), where guessing mid-gap is 31% off. That passed our mark. It gave no value for 2 more. For impurities of all sorts it missed our pass mark in Ge, since it lacked over a fifth of the levels and it often mistook the change from one guest to another: 29 levels were 24% of the gap off on average, and mostly too high. The tests of the method as it's run here weren't blind: the calculation, and our rules for which values count, were refined after results on those cases had been seen, though nothing was fitted to them. Any level at which the 4f shell of Er gains or loses an electron is missing, and so is any charge that needs one. Formation energies were checked only for 8 interstitial 3d metals in Si, and were 0.43 eV (16%) from measured ones on average, and mostly too low.", "formation_energies": "They are VASP's, all raised by 0.01 eV, which is our DFT code's difference from it on single points at a charge of 0, each with its own elements. That is because VASP's PAW files here are lighter."}, "values": {"host_band_gap_in_HSE06_eV": 0.6, "stable_charges": [0], "transition_levels": [], "formation_energy_with_fermi_level_at_valence_band_top_eV": {"0": -3.51}, "formation_energy_with_fermi_level_in_mid_gap_eV": -3.51, "growth_for_these_energies": {"chemical_potentials_from_elements_at_0_K_eV": {"Er": 0.0, "Sb": 0.0}}}, "bader_charges": {"method": "Bader's partition of r²SCAN+rVV10's density in our DFT code, on VASP's structures and spins, in units of e. They are usually much smaller than formal charges.", "by_the_cell's_charge": {"0": {"guest": 1.75, "atom_that_it_replaces": 0.6, "nearest_neighbours": [{"element": "Te", "count": 6, "mean_charge": -0.69, "in_the_perfect_crystal": -0.48}]}}}, "second_code": {"method": "Our DFT code repeated the stable states in r²SCAN+rVV10 as single points on VASP's structures and spins, with its own PAW files and its own energies of the elements. It then searched each for a lower electronic state, with the spin free and the atoms held. The structures, the band edges, any change in a larger supercell and any hydrogen-like estimate are taken from the first calculation, so those aren't checked.", "formation_energy_from_the_elements_in_mid_gap": {"VASP_eV": -3.52, "dft_eV": -3.51, "difference_as_percent": 0.2}, "search_by_charge": {"0": "It found no state more than 0.05 eV lower."}}}, "HSE06": {"method": {"name": "HSE06 supercell at one k-point, with the atoms relaxed from where r²SCAN+rVV10 left them after a search in PBEsol, and corrected for its size, with r²SCAN+rVV10's changes of energy in a larger supercell of 100 atoms at four k-points, with the 4f electrons of Er held in the core, as many as Er³⁺ has", "program": "Our DFT code, after the semilocal runs in VASP 6.6.1, with our own scripts for the search, the relaxations and the size correction", "known_error": "As it's run here, against 18 measured levels of s and p elements on a site (13 in Si or Ge), this method was 0.08 eV off on average, or 9% of the gap (36% at worst), and mostly too high, where guessing mid-gap is 32% off. That passed our mark. For impurities of all sorts it missed our pass mark in Ge, since it lacked over a fifth of the levels and it often mistook the change from one guest to another: 30 levels were 24% of the gap off on average, and mostly too high. The tests of the method as it's run here weren't blind: the calculation, and our rules for which values count, were refined after results on those cases had been seen, though nothing was fitted to them. Any level at which the 4f shell of Er gains or loses an electron is missing, and so is any charge that needs one."}, "values": {"host_band_gap_eV": 0.63, "stable_charges": [0], "transition_levels": []}}, "DD-RSH-CAM": {"method": {"name": "DD-RSH-CAM supercell at one k-point, with the atoms relaxed from where r²SCAN+rVV10 left them after a search in PBEsol, and corrected for its size, with r²SCAN+rVV10's changes of energy in a larger supercell of 100 atoms at four k-points, with the 4f electrons of Er held in the core, as many as Er³⁺ has", "program": "Our DFT code, after the semilocal runs in VASP 6.6.1, with our own scripts for the search, the relaxations and the size correction", "known_error": "As it's run here, against 16 measured levels of s and p elements on a site (13 in Si or Ge), this method was 0.10 eV off on average, or 10% of the gap (42% at worst), and mostly too high, where guessing mid-gap is 31% off. That passed our mark. It gave no value for 2 more. For impurities of all sorts it missed our pass mark in Ge, since it lacked over a fifth of the levels and it often mistook the change from one guest to another: 30 levels were 23% of the gap off on average, and mostly too high. The tests of the method as it's run here weren't blind: the calculation, and our rules for which values count, were refined after results on those cases had been seen, though nothing was fitted to them. Any level at which the 4f shell of Er gains or loses an electron is missing, and so is any charge that needs one."}, "values": {"host_band_gap_eV": 0.47, "stable_charges": [0], "transition_levels": []}}}, "agreement": "The functionals r²SCAN+rVV10, HSE06 and DD-RSH-CAM agree that this defect stays neutral, with no donor or acceptor level. These results aren't independent: the hybrids start from r²SCAN+rVV10's structures and spins, or from each other's, and try no other charge, and r²SCAN+rVV10 takes HSE06's band edges.", "formation_energy_from_the_elements_in_mid_gap": {"about": "The guest comes from its element at 0 K, and any atom that it replaces returns to its own, so no compound limits their chemical potentials. The Fermi level is in the middle of HSE06's gap, and each method has its own lowest charge there. The elements have r²SCAN's structures and magnetic orders in each method, but for weak moments and moves worth under 0.05 eV, and any change that r²SCAN found in a larger supercell is added in each. Unless it's noted otherwise, the r²SCAN and rev-vdW-DF2 values are VASP's, shifted by our DFT code's difference from it on single points in r²SCAN. The HSE06 value comes from the same code and supercells as its levels, with no dispersion forces. The rev-vdW-DF2 value comes from single points in VASP on r²SCAN's structures and spins, at each charge within 0.5 eV of the lowest in r²SCAN. HSE06's and rev-vdW-DF2's formation energies haven't been checked against measurements. The 4f electrons of Er are held in the core, in the metal too, which may move all these values alike by some tenths of an eV.", "r²SCAN+rVV10": {"program": "VASP, shifted towards our DFT code", "charge": 0, "energy_eV": -3.51}, "HSE06": {"program": "our DFT code", "charge": 0, "energy_eV": -3.61, "by_charge_with_fermi_level_at_valence_band_top_eV": {"0": -3.61}}, "rev-vdW-DF2": {"program": "VASP, shifted towards our DFT code", "charge": 0, "energy_eV": -2.89}, "agreement": {"on_the_sign": "they agree", "spread_eV": 0.72, "spread_as_percent_of_the_mean_size": 22}}, "explaining_quantities": {"about": "These are for the first supercell, and the charges that came out stable, except those whose energy is only an estimate. Each functional relaxes from the last one's structure, and stops once it's predicted to gain under 8 meV more (16 in r²SCAN, after its first step), so distances may be a few hundredths of an Å off its own minimum, or still the last one's. One k-point can split bonds that should be equal, by as much as 6% for a soft centre in a narrow gap, and so a splitting of that size doesn't show a real distortion. A guest's move off its site may be false too. Orbitals are Kohn–Sham ones at the supercell's one k-point, which misses the band edges, and count from that functional's own valence-band top with no correction for the cell's charge, so they aren't transition levels. The nearest atoms needn't all be bonded.", "host_band_edges_on_r²SCAN+rVV10's_structure_with_the_mean_potentials_aligned": {"r²SCAN+rVV10": {"valence_band_top_eV": 0.0, "conduction_band_bottom_eV": 0.44}, "HSE06": {"valence_band_top_eV": -0.16, "conduction_band_bottom_eV": 0.44}}, "host_static_permittivity_in_r²SCAN_principal_values": [27.1, 157.0, 159.9], "r²SCAN+rVV10": {"moments_and_shares": "within VASP's atomic spheres", "nearest_atoms_of_the_replaced_atom_Å": {"Te": [2.98, 3.01, 3.02, 3.19, 3.2, 3.22]}, "by_charge": {"0": {"no_atom_moved_in_this_functional": true, "nearest_atoms_Å": {"Te": [3.04, 3.04, 3.05, 3.08, 3.08, 3.1]}, "guest_off_its_site_Å": 0.12, "largest_move_of_a_host_atom_Å": 0.07, "the_cell's_moment_μB": 0, "highest_filled_orbital": {"eV": -0.25, "percent_on_the_guest": 2}, "lowest_empty_orbital": {"eV": 0.71, "percent_on_the_guest": 1}}}}, "HSE06": {"moments_and_shares": "Hirshfeld's and Voronoi's, in our DFT code", "nearest_atoms_of_the_replaced_atom_Å": {"Te": [2.96, 2.99, 3.0, 3.18, 3.2, 3.21]}, "by_charge": {"0": {"nearest_atoms_Å": {"Te": [3.07, 3.07, 3.08, 3.08, 3.08, 3.09]}, "guest_off_its_site_Å": 0.12, "largest_move_of_a_host_atom_Å": 0.09, "the_cell's_moment_μB": 0, "highest_filled_orbital": {"eV": -0.24, "percent_on_the_guest": 1}, "lowest_empty_orbital": {"eV": 0.98, "percent_on_the_guest": 0}}}}, "DD-RSH-CAM": {"moments_and_shares": "Hirshfeld's and Voronoi's, in our DFT code", "nearest_atoms_of_the_replaced_atom_Å": {"Te": [2.97, 3.0, 3.01, 3.19, 3.2, 3.22]}, "by_charge": {"0": {"nearest_atoms_Å": {"Te": [3.08, 3.08, 3.08, 3.08, 3.09, 3.1]}, "guest_off_its_site_Å": 0.12, "largest_move_of_a_host_atom_Å": 0.08, "the_cell's_moment_μB": 0, "highest_filled_orbital": {"eV": -0.26, "percent_on_the_guest": 1}, "lowest_empty_orbital": {"eV": 0.8, "percent_on_the_guest": 0}}}}}, "structure": {"host": {"relaxed_in": "r²SCAN+rVV10", "relaxed_by": "our DFT code", "cell": {"a": 7.526, "b": 4.339, "c": 10.692, "beta": 103.61}, "sites": [["Bi", "2m", 0.3967, 0, 0.1951], ["Sb", "2n", 0.1013, 0.5, 0.8084], ["Te", "1a", 0, 0, 0], ["Te", "1e", 0.5, 0.5, 0], ["Te", "2m", 0.2064, 0, 0.646], ["Te", "2n", 0.2771, 0.5, 0.3604]], "starting_structure": "an ordered model of a disordered alloy, made by putting other elements into a structure from the Materials Project or the Crystallography Open Database and relaxing it with the learned potential PET-OMat"}, "defect_in_r²SCAN+rVV10": {"supercell_vectors_Å": [[-7.526, 8.678, 0.004], [5.016, 4.339, 10.388], [2.51, 8.678, -10.393]], "the_16_nearest_atoms_from_the_guest_by_charge_Å": {"0": [["Te", 1.14, -2.16, -1.81], ["Te", 1.17, 2.19, -1.76], ["Te", -2.45, 0.0, -1.82], ["Te", -1.21, 2.14, 1.85], ["Te", -1.25, -2.13, 1.84], ["Te", 2.49, 0.02, 1.85], ["Sb", 0.0, -4.33, -0.15], ["Bi", -3.75, 2.16, -0.16], ["Sb", 0.02, 4.33, -0.12], ["Bi", 3.75, -2.19, -0.19], ["Bi", -3.76, -2.17, -0.17], ["Bi", 3.77, 2.17, -0.18], ["Sb", -2.49, 0.01, 3.88], ["Bi", 1.25, -2.16, 3.92], ["Bi", 1.25, 2.19, 3.93], ["Te", -2.45, 4.33, -1.88]]}}}, "notes": {"on all the methods": ["Charges from +2 to −2 were calculated, in a supercell of 50 atoms whose images lie 11.5 Å apart. There, at one mean-value k-point, away from Γ, VASP relaxed 37 defect structures with PBEsol, and then, with r²SCAN+rVV10, the best at each charge that the defect held. A relaxation stops, often at its first step in the second functional, once it is predicted to gain under 4 meV more in the first or 8 meV in the second (16 after its first step), and that gain is counted. One that runs out of steps may have up to 50 meV left. The size correction (after Kumagai and Oba) uses a static permittivity of 27 to 160 by axis. Across a direct gap of only 0.47 eV that permittivity may be too large, and so the correction too small. It may also be unconverged. Of the structures in PBEsol, 4 began from random distortions, at a charge of 0. Where PBEsol left other forms near the best there, the lowest few were relaxed in r²SCAN+rVV10 too. That stage found no clearly lower state that is counted.", "The 4f electrons of Er are held in the core, so any band edge, level or trapping that they would bring is left out.", "An electron that might trap itself beside it wasn't sought.", "Only the nearest neighbours are listed, so longer bonds may be left out.", "Every value leaves out spin–orbit coupling, which in r²SCAN+rVV10 narrows the host's gap by 0.35 eV (78%).", "The host was relaxed with its symmetry kept. On a coarser k-mesh that both codes took, VASP's gap with the supercell's PAW files differs from our DFT code's in HSE06 by −0.069 eV (−11.4%), and in DD-RSH-CAM by −0.055 eV (−11.9%). The conduction-band bottom is set by our DFT code's gap, so depths below it from VASP's cells would change by as much against VASP's own.", "DD-RSH-CAM's share of exact exchange comes from the electronic permittivity in r²SCAN, and wasn't made self-consistent. Fitted to the screening in the random-phase approximation on r²SCAN's bands, its inverse range is 1.17 Å⁻¹.", "Spin–orbit coupling closes the host's gap in r²SCAN, or nearly does, and may invert its bands, so that gap's change may understate how far the edges move.", "The search can still miss a lower structure. In 91 settled defects of a random sample, twelve further random starting structures at each charge that they held lowered the least energy at some Fermi level by over 0.1 eV in 11, in r²SCAN's first supercell. The median of those falls was 0.4 eV (17% of the gap), and the largest 1.9 eV. Counting unstable charges too, 27 of 424 states fell by over 0.1 eV. This record's values include no such further random structures.", "To scale any error here, 0.1 eV is 17% of this crystal's gap in HSE06. The tests and other runs of ours that the methods' notes cite mostly used earlier builds of the programs."], "on r²SCAN+rVV10": ["Aligned by the mean electrostatic potential, HSE06's valence-band top lies 0.16 eV below r²SCAN+rVV10's, and its conduction-band bottom 0.01 eV above r²SCAN+rVV10's, whose gap is 0.44 eV with the supercell's settings. Unless it is said below, a deep level stays put while those edges move, so its depth changes by that edge's shift.", "With r²SCAN+rVV10, VASP also relaxed the states that are stable or nearly so in a larger supercell, of 100 atoms whose images lie 15.1 Å apart, and corrected them likewise. That changed their energies by +0.07 eV at 0. In that cell they and the perfect crystal were last relaxed with four k-points in place of one, which by itself changed their energies by up to 0.02 eV. The results include those changes, while the structures are the first cell's. Any other charge takes the change of the nearest one that was repeated. Counting from the valence-band top, the first cell alone gave no level in the gap.", "The defect is neutral at every Fermi level, with no level in the gap.", "At a charge of 0, it has 6 Te at 3.04 to 3.10 Å, where Sb had 6 Te at 2.99 to 3.21 Å.", "With the Fermi level at the valence-band top, the formation energy is −2.48 eV at a charge of +2. By these runs that charge is never stable, and in a larger cell the defect may not keep it.", "The formation energies count from the elements at 0 K, and not from a real growth, since a compound that limits that is held out so that predictions can be checked on it. So they don't tell how readily the defect forms, and may be below zero."], "on HSE06": ["Our DFT code then relaxed the perfect cell and two of the defect's structures in HSE06, on the same lattice but without dispersion forces. The perfect cell's atoms moved by up to 0.05 Å, which gained 0.05 eV, and the defect's structures were given the same moves beforehand. The valence-band top and the gap of 0.63 eV are HSE06's by our DFT code for the crystal's own cell, whose atoms were relaxed likewise, but on a k-mesh and with its symmetry kept. That widened the gap by 0.03 eV.", "At each structure's end our DFT code searched for a lower electronic state, with the net spin free. The atoms were held in that search, so it can miss a state that is lower only once they have moved. For the states that count it found none more than 0.03 eV lower.", "With r²SCAN+rVV10, VASP also relaxed the states that are stable or nearly so in a larger supercell, of 100 atoms whose images lie 15.1 Å apart, and corrected them likewise. That changed their energies by +0.07 eV at 0. In that cell they and the perfect crystal were last relaxed with four k-points in place of one, which by itself changed their energies by up to 0.02 eV. HSE06 wasn't run in that cell, and its energies at those charges are given the same changes. Any other charge takes the change of the nearest one that was repeated.", "The defect is neutral at every Fermi level, with no level found in the gap. No positive state was found to be stable in the gap (though the crossing (+2/0) lies only 0.40 eV inside the valence band). No negative state was found to be stable in the gap.", "Counting from the valence-band top, the study from r²SCAN+rVV10's energies, in HSE06's gap of 0.60 eV on r²SCAN's structure, has no level in the gap.", "At a charge of 0, it has 6 Te at 3.08 Å, where Sb had 6 Te at 2.96 to 3.20 Å.", "The defect's own relaxation in HSE06 gained 0.05 eV at +2 and 0.03 eV at 0."], "on DD-RSH-CAM": ["Our DFT code then relaxed the perfect cell and two of the defect's structures in DD-RSH-CAM, on the same lattice but without dispersion forces. The perfect cell's atoms moved by up to 0.02 Å, which gained 0.00 eV, and the defect's structures were given the same moves beforehand. The valence-band top and the gap of 0.47 eV are DD-RSH-CAM's by our DFT code for the crystal's own cell, whose atoms were relaxed likewise, but on a k-mesh and with its symmetry kept. That widened the gap by 0.01 eV. DD-RSH-CAM's share of exact exchange falls from 100% at short range to 3% at long range, which is the inverse of the crystal's electronic permittivity, and is half way between at 0.4 Å.", "At each structure's end our DFT code searched for a lower electronic state, with the net spin free. The atoms were held in that search, so it can miss a state that is lower only once they have moved. For the states that count it found none more than 0.03 eV lower.", "With r²SCAN+rVV10, VASP also relaxed the states that are stable or nearly so in a larger supercell, of 100 atoms whose images lie 15.1 Å apart, and corrected them likewise. That changed their energies by +0.07 eV at 0. In that cell they and the perfect crystal were last relaxed with four k-points in place of one, which by itself changed their energies by up to 0.02 eV. DD-RSH-CAM wasn't run in that cell, and its energies at those charges are given the same changes. Any other charge takes the change of the nearest one that was repeated.", "The defect is neutral at every Fermi level, with no level found in the gap. No positive state was found to be stable in the gap. No negative state was found to be stable in the gap.", "Counting from the valence-band top, the study from r²SCAN+rVV10's energies, in HSE06's gap of 0.6 eV, has no level in the gap.", "At a charge of 0, it has 6 Te at 3.09 Å, where Sb had 6 Te at 2.98 to 3.21 Å.", "The defect's own relaxation in DD-RSH-CAM gained 0.03 eV at +2 and 0.02 eV at 0."]}, "run_times": ["HSE06 single point, with a search for lower states, in our DFT code (50 atoms): 950 s on 8 vCPUs (Intel Xeon).", "HSE06 relaxation, with a search for lower states, in our DFT code, 3 runs (50 atoms): 580 to 1,203 s each on 8 vCPUs (AMD EPYC, Intel Xeon).", "HSE06 band edges of the host in our DFT code, 2 runs (10 atoms): 35 to 64 s each on 16 vCPUs (Intel Xeon).", "HSE06 relaxation of the host's own cell in our DFT code (10 atoms): 47 s on 8 vCPUs (AMD EPYC).", "DD-RSH-CAM single point, with a search for lower states, in our DFT code (50 atoms): 769 s on 8 vCPUs (Intel Xeon).", "DD-RSH-CAM relaxation, with a search for lower states, in our DFT code, 3 runs (50 atoms): 435 to 653 s each on 8 vCPUs (AMD EPYC, Intel Xeon).", "DD-RSH-CAM band edges of the host in our DFT code, 2 runs (10 atoms): 53 to 69 s each on 16 vCPUs (Intel Xeon).", "DD-RSH-CAM relaxation of the host's own cell in our DFT code (10 atoms): 58 s on 8 vCPUs (AMD EPYC).", "HSE06 single point of a reference in our DFT code, 2 runs (2 atoms): 21 to 24 s each on 8 vCPUs (AMD EPYC).", "r²SCAN+rVV10 single point, with a search for lower states, in our DFT code, 2 runs (50 atoms): 156 to 186 s each on 8 vCPUs (Intel Xeon).", "r²SCAN+rVV10 single point of a reference in our DFT code, 2 runs (2 atoms): 4 to 5 s each on 8 vCPUs (AMD EPYC)."]}